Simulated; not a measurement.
{"formula": "Mn2Ni2GeSi", "space_group": "Pmc2_1", "property": "Bader charges", "method": {"name": "r²SCAN, with Bader's analysis of the density", "program": "our DFT code", "known_error": "In our tests on over 100 crystals, our DFT code's and VASP's mean charges of an element differed by 0.01 e in the median, and by about 0.3 e at most, in perchlorates, where our DFT code's match a calculation with all the electrons."}, "notes": ["A Bader charge is not an oxidation state: in a salt it's usually smaller, and in an alloy it also counts how the atoms share the space.", "Our own script averages the atoms' charges, and gives any maximum of the density on a bond between two like atoms of a non-metal or metalloid to those atoms.", "Electrons between the atoms, as in an electride, count as an atom's unless the density has a maximum there.", "The remaining notes are on the crystal's structure and ground state.", "r²SCAN can give a metal moments that are too large, or that the real one lacks, and can choose the wrong order.", "r²SCAN's large moments on Mn made several metals' volumes over 5% too large in our tests."], "structure": {"cell": {"a": 3.588, "b": 6.96, "c": 6.031}, "sites": [["Mn", "2a", 0, 0.074, 0], ["Mn", "2b", 0.5, 0.4194, 0.0607], ["Ni", "2a", 0, 0.3022, 0.3809], ["Ni", "2b", 0.5, 0.182, 0.6631], ["Ge", "2a", 0, 0.378, 0.7661], ["Si", "2b", 0.5, 0.1207, 0.2892]], "relaxed_in": "r²SCAN", "starting_structure": "a calculated one from the Materials Project"}, "values": {"mean_charges_e": {"Mn": 0.72, "Ni": -0.46, "Ge": -0.46, "Si": -0.06}, "mean_basin_volumes_Å3": {"Mn": 11.1, "Ni": 12.4, "Ge": 15.3, "Si": 13.1}}, "ground_state": {"method": "r²SCAN", "program": "our DFT code", "energy_above_hull_meV_per_atom": 10, "magnetic_order": "ferromagnetic"}, "run_times": {"this_property": ["Our DFT code, r²SCAN single point with Bader charges (12 atoms, 588 k-points, spin-polarised): 90 s on 16 vCPUs (AMD EPYC)."]}}